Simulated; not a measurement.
{"formula": "LiSmP4O12", "space_group": "C2/c", "property": "lattice thermal conductivity", "of": {"temperature_K": 300}, "method": {"name": "the phonons' Boltzmann equation with three-phonon, four-phonon and isotope scattering, and wave-like tunnelling between branches, on forces from r²SCAN", "program": "Our DFT code, phono3py 4.13 and FourPhonon 1.3, with our own scripts for the force constants", "known_error": "In our test of r²SCAN near 300 K on 44 crystals that are bonded in three dimensions, it lay typically 13% above single crystals' measured values and 50% above polycrystals', and one in ten was off by a factor of 2."}, "notes": ["The conductivity is a mean over directions, for the perfect lattice as it is at 0 K, whether or not that survives to this temperature.", "The force constants were fitted to the forces in 70 randomly displaced supercells, with Born charges found by perturbation theory in our DFT code with r²SCAN.", "The strongest bonds set the cubic forces' share, which says little of a loosely held atom.", "The carriers' medians are weighted by the heat that each mode carries, and that of the free path needn't be the product of the other two. These medians follow whichever modes still carry the heat, so more scattering can raise them.", "Branches are counted from the lowest at each wavevector.", "The phonons' mesh has 150 wavevectors, and a listed mode's share of the heat is that of all its equivalent wavevectors together. The modes nearest Γ also stand for the longer waves that the mesh misses, so their shares, and those of the lowest frequencies, depend on the mesh.", "Tunnelling between branches is in the conductivity, and is left out of the shares of the heat and of the medians.", "The 4f levels of Sm, which scatter phonons and hold heat in a real crystal, are left out.", "An element's sites are numbered in the order in which the structure lists them.", "Wavevectors q are in the reciprocal axes of the conventional cell.", "Our tests of these vibrations against measurement had no crystal with a partly filled 4f shell in the core.", "The remaining notes are on the crystal's structure and ground state.", "Sm is calculated as trivalent, with its 4f electrons held in the core, so their moment and levels are left out. Its PAW file is pslibrary's, regenerated with an added f projector that was set by agreement with VASP.", "Sm's empty 4f level may really lie below the conduction band, and narrow the gap.", "The gap in r²SCAN is usually too narrow, unless a real 4f level lies inside it."], "values": {"conductivity_W_per_m_K": 3.2, "conductivity_by_axis_W_per_m_K": {"a": 3.3, "b": 3.0, "c": 3.0}, "principal_conductivities_W_per_m_K": [3.0, 3.0, 3.5], "isotopically_pure_conductivity_W_per_m_K": 3.2, "conductivity_in_100_nm_grains_W_per_m_K": 2.3, "conductivity_by_axis_within_one_100_nm_grain_W_per_m_K": {"a": 2.3, "b": 2.4, "c": 2.0}, "frequency_below_which_heat_is_carried_in_100_nm_grains_cm-1": {"50%": 62, "90%": 288}, "percent_of_heat_by_the_lowest_three_branches_in_100_nm_grains": 65, "lattice_thermal_diffusivity_mm2_per_s": 1.5, "isochoric_heat_capacity_MJ_per_m3_K": 2.07, "heat_carriers": {"median_free_path_nm": 35, "median_speed_km_per_s": 3.0, "median_lifetime_ps": 10, "percent_of_heat_capacity_that_carries_half_the_heat": 0.61}, "frequency_below_which_heat_is_carried_cm-1": {"50%": 52, "90%": 157}, "percent_of_heat_by_frequency_cm-1": {"0 to 50": 43, "50 to 100": 40, "100 to 150": 6, "150 to 200": 3, "200 to 250": 0, "250 to 300": 0, "300 to 350": 1, "350 to 400": 1, "400 to 450": 1, "over 450": 5}, "percent_of_heat_by_branch": {"1": 23, "2": 29, "3": 23, "4": 4, "5": 3, "6": 1, "7 to 108": 18}, "modes_that_carry_the_most_heat": [{"branch": 3, "at": "q = (1/3, 0, 0)", "equivalent_wavevectors": 2, "frequency_cm-1": 51, "speed_km_per_s": 5.6, "lifetime_ps": 19, "percent_of_heat": 4.4}, {"branch": 2, "at": "q = (1/3, 0, −1/5)", "equivalent_wavevectors": 2, "frequency_cm-1": 23, "speed_km_per_s": 3.0, "lifetime_ps": 73, "percent_of_heat": 4.4}, {"branch": 1, "at": "q = (0, 0, 1/5)", "equivalent_wavevectors": 2, "frequency_cm-1": 25, "speed_km_per_s": 2.9, "lifetime_ps": 68, "percent_of_heat": 4.2}, {"branch": 3, "at": "q = (1/3, 0, −1/5)", "equivalent_wavevectors": 2, "frequency_cm-1": 42, "speed_km_per_s": 5.2, "lifetime_ps": 20, "percent_of_heat": 3.6}, {"branch": 2, "at": "q = (1/3, 1/5, −1/5)", "equivalent_wavevectors": 4, "frequency_cm-1": 44, "speed_km_per_s": 3.9, "lifetime_ps": 15, "percent_of_heat": 3.4}, {"branch": 3, "at": "q = (0, 1/5, 0)", "equivalent_wavevectors": 2, "frequency_cm-1": 57, "speed_km_per_s": 5.6, "lifetime_ps": 10, "percent_of_heat": 3.1}, {"branch": 3, "at": "q = (1/3, 1/5, −1/5)", "equivalent_wavevectors": 4, "frequency_cm-1": 63, "speed_km_per_s": 5.0, "lifetime_ps": 7.3, "percent_of_heat": 2.6}, {"branch": 3, "at": "q = (0, 0, 1/5)", "equivalent_wavevectors": 2, "frequency_cm-1": 47, "speed_km_per_s": 5.1, "lifetime_ps": 13, "percent_of_heat": 2.6}], "heat_capacity_weighted_anharmonic_linewidth_percent_of_frequency": 1.7, "cubic_forces_at_classical_thermal_displacements_percent_of_harmonic": 13, "four_phonon_percent_of_heat_carrying_phonons_scattering": 14, "tunnelling_percent_of_conductivity": 11}, "structure": {"cell": {"a": 16.391, "b": 7.043, "c": 9.709, "beta": 126.25}, "sites": [["Li", "4e", 0, 0.2042, 0.25], ["Sm", "4e", 0, 0.7017, 0.25], ["P", "8f", 0.1379, 0.0554, 0.1624], ["P", "8f", 0.1476, 0.3455, 0.5967], ["O", "8f", 0.065, 0.0047, 0.2022], ["O", "8f", 0.0724, 0.408, 0.4164], ["O", "8f", 0.1138, 0.2193, 0.0475], ["O", "8f", 0.1294, 0.3858, 0.7266], ["O", "8f", 0.1585, 0.1208, 0.5844], ["O", "8f", 0.2442, 0.083, 0.3443]], "relaxed_in": "r²SCAN", "starting_structure": "a measured one from the Crystallography Open Database"}, "ground_state": {"method": "r²SCAN", "program": "our DFT code", "energy_above_hull_meV_per_atom": 0, "magnetic_order_without_4f_moments": "none"}, "notes_on_the_results": {"notes": ["The direction of the lowest principal value lies along b.", "The conductivity would be 17% higher without four-phonon scattering, and unchanged in the relaxation-time approximation.", "Our own correction for the longest sound waves, which phono3py's mesh samples poorly, gives 17% of the conductivity.", "The grains' walls are taken to scatter every phonon. The conductivity in grains includes 0.35 W/(m K) of tunnelling, which was calculated again with the walls' scattering added to the modes' widths. The values by axis within one grain include tunnelling.", "Tunnelling isn't calculated again for the mean values without four-phonon scattering and with one isotope of each element, but is held at 0.35 W/(m K).", "By the fitted force constants, the lowest optical mode at Γ is 69 cm⁻¹, with 58% of its kinetic energy on Sm, 27% on O and 14% on P; and the lowest mode of the waves that double the cell, at q = (1, 0, 1/2), is 51 cm⁻¹, moving the atoms mostly along b, with 43% of its kinetic energy on O (10% on O6), 30% on Sm and 26% on P (14% on P2 and 12% on P1). A mode can be low because its atoms are heavy, so these shares needn't show which atom is held most loosely.", "A separate calculation of its harmonic spectrum, by frozen waves, found no imaginary mode at its own wavevectors."]}, "run_times": {"this_property": ["Drawing of randomly displaced supercells: 7 s on 4 vCPUs (AMD EPYC).", "Our DFT code, r²SCAN single point, 74 runs: from 9 s (144 atoms, 1 k-point) to 42 s (144 atoms, 2×2×2 k-mesh) on 16 vCPUs (AMD EPYC), summing to 23 min.", "Our DFT code, r²SCAN DFPT permittivity and Born charges with their ground state (36 atoms, 24 k-points): 3.6 min on 16 vCPUs (AMD EPYC).", "phono3py and FourPhonon, phonon Boltzmann transport with three-phonon scattering and randomly sampled four-phonon processes, after a fit of force constants to given forces (36 atoms, 150 three-phonon q-points): 15 min on 16 vCPUs (AMD EPYC).", "Together these used 11 vCPU-hours."]}}